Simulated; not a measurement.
{"formula": "Na5NiO2S", "space_group": "P4/mmm", "property": "magnetic ordering temperature, exchange couplings and magnons", "method": {"name": "r²SCAN fit to collinear orders' energies, with a classical Monte Carlo", "program": "The DFT code and UppASD 6.0.2", "known_error": "On insulators in our tests, it came within a quarter of the measured ordering temperature for 8 of 17, and was mostly too high."}, "notes": ["Those differ slightly, which adds to the error of any difference between the runs, and can by itself fail a check.", "These values belong to the calculated collinear order, which may well not be the real one, and another order would have others.", "The couplings are from the energies of collinear orders, with the relaxed crystal held. 16 runs were made, in cells of up to 36 atoms. The k-meshes have 30 to 75 points. The order's distortion, which is averaged out of the structure, is left out of these runs too. It lowers the calculated order, so the model can understate that order's stability and its ordering temperature.", "The Curie–Weiss temperature is much rougher than an ordering temperature, and can have the wrong sign where couplings compete.", "With the same couplings, quantum spins S would have mean-field and Curie–Weiss temperatures (S + 1)/S times as large as these classical ones.", "For Cr, Mn, Fe and Ni, r²SCAN's couplings are about 1.2 to 2.2 times too strong (judging by Alaei et al., arXiv:2504.15764). Classical spins order too low, which partly hides that in the temperature.", "The remaining notes are on the crystal's structure and ground state.", "r²SCAN can choose the wrong magnetic order, or give one to a crystal that really has none."], "caution": "Some of these results are doubtful; see the notes after them.", "values": {"neel_temperature_K": null}, "structure": {"cell": {"a": 4.539, "c": 8.017}, "sites": [["Na", "1a", 0, 0, 0], ["Na", "4i", 0, 0.5, 0.2447], ["Ni", "1b", 0, 0, 0.5], ["O", "2g", 0, 0, 0.2808], ["S", "1c", 0.5, 0.5, 0]], "relaxed_in": "r²SCAN", "starting_structure": "a measured one from the Crystallography Open Database"}, "ground_state": {"method": "r²SCAN", "program": "dft", "energy_above_hull_meV_per_atom": 19, "magnetic_order": "antiferromagnetic"}, "notes_on_the_results": {"notes": ["The fit is too poor for any of the figures below to be given as a value. Such a misfit comes from couplings of more than two spins, from orbitals that are filled differently in different orders, or from longer couplings than could be fitted.", "They are fitted to E = −Σ J e·e over pairs of unit vectors, so a positive J favours parallel spins. There are 5 couplings, out to 9.2 Å, which take in those of longer bonds. Of the couplings, 1 is too small to tell from none, and taken as none. The fit misses the energies by 0.76 meV per spin, where those energies span 8.0 meV per spin. The spins are Ni 1.0 μB, by the orders' net moments.", "The chief couplings in meV, each with the first atom's number of such neighbours and how their spins lie: Ni–Ni +1.11 (4 at 4.54 Å, half opposed), −1.02 (4 at 6.42 Å, opposed), +0.78 (2 at 8.02 Å, opposed), −0.63 (4 at 9.08 Å, parallel).", "All of one atom's couplings add up to: Ni +0.01 meV. In such a sum each counts as positive where it favours this order. In the model, parallel spins lie 0.29 meV per spin above this order, with the structure held.", "Cooled in UppASD, the model ends in a spiral or canted state, 2.3 meV per spin below this order. That gain is 99.9% of the cooled state's energy. In that state the Ni–Ni pairs at 6.42 Å that are opposed in this order have a mean cosine of +0.07, and the Ni–Ni pairs at 9.08 Å that are parallel in this order have a mean cosine of −0.86.", "In a classical Monte Carlo (UppASD) the cooled state orders at 9.0 K, against 18 K in mean field. That state isn't the collinear order that was calculated. The order's stiffness depends on distant couplings, which stand in for all longer ones, so the Monte Carlo's figure is rough. The Curie–Weiss temperature is −2.2 K.", "The remaining notes are on the crystal's structure and ground state.", "In its magnetic order, a distortion shifts atoms by up to 0.03 Å, which is averaged out in the structure that is given.", "Without a U, the gap in r²SCAN of a compound with moments on an open d shell can be several times too narrow."]}, "run_times": {"this_property": ["r²SCAN single point, 4 runs (18 atoms, spin-polarised): from 15 s to 31 s (both of those: 60 k-points) on 4 vCPUs (AMD EPYC), summing to 94 s.", "r²SCAN single point, 6 runs (36 atoms, spin-polarised): from 13 s (32 k-points) to 19 s (36 k-points) on 16 vCPUs (AMD EPYC), summing to 92 s.", "r²SCAN single point, 6 runs (18 atoms, spin-polarised): from 31 s to 50 s (both of those: 64 k-points) on 4 vCPUs (AMD EPYC), summing to 3.8 min.", "UppASD, classical Heisenberg Monte Carlo temperature scan with the model's ground state (2 spins and 14 couplings per cell, supercells of some thousands of spins): 25 s on 16 vCPUs (Intel Xeon).", "Together these used 53 vCPU-minutes."]}}